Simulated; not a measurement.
{"formula": "Sr2LaMg9", "space_group": "R-3m", "property": "orbital make-up of the electronic states", "method": {"name": "r²SCAN, with Löwdin's projections of the states", "program": "our DFT code", "known_error": "In our tests on 61 crystals, our DFT code and VASP agreed within 0.05 eV on a centre and 1 point on a share nine times in ten, but another choice of orbitals often changes a share by 10 to 60% of itself, and typically moves a centre by 0.1 eV, or by 0.3 for an early metal's d and 0.7 for a metal's p."}, "notes": ["Our DFT code projects the states on free atoms' orbitals, made orthogonal by Löwdin's method, and our own script averages over energy, so counts and shares are approximate.", "A shell's centre is the mean energy of the middle 80% of its filled states, over all its element's atoms, and its marks are the means around their 10% and 90% points. Its count includes its share of the bonds, so a formally empty shell has one too.", "Energies are from the Fermi level, and states are counted down to −12 eV, or −17 for La 5d. A shell may have gaps between its marks, so its centre is a mean and needn't be a level. Weight in a distant band can pull a mark far out, and the centre too.", "Densities of states are of both spins, and are converged to about 5%, except beside narrow peaks and in dips. Those at the Fermi level are averaged over about 0.1 eV, so beside a steep edge they take in its tail.", "The empty d shell of Sr is projected on for the shares, and not for the counts.", "The d shells of Sr and La are wide enough to take in part of the neighbours' states, so their weight in the filled states and at the Fermi level can be too high.", "The f shell of La is empty in the free atom, so its count is mixed in from other states, and its weight in the filled states and at the Fermi level depends much on the projection."], "caution": "Some of these results are doubtful; see the notes after them.", "values": {"filled_shells": {"La 5d": {"electrons_per_atom": 2.8, "centre_eV": -1.15, "lower_mark_eV": -3.3, "upper_mark_eV": -0.2}, "La 4f": {"electrons_per_atom": 0.1, "centre_eV": -0.71, "lower_mark_eV": -2.2, "upper_mark_eV": -0.1}}, "states_at_the_fermi_level_per_eV_per_atom": 0.67, "mean_states_per_eV_per_atom_in_ranges_from_the_fermi_level": {"−1.5 to 0 eV": 0.57, "−0.3 to 0 eV": 0.73, "0 to 0.3 eV": 0.61, "0 to 1.5 eV": 1.08}, "shares_at_the_fermi_level_percent": {"Sr 4d": 27, "La 5d": 19, "La 4f": 2, "the rest": 52}, "states_at_the_fermi_level_per_eV_per_atom_of_its_element": {"Sr 4d": 1.11, "La 5d": 1.51, "La 4f": 0.14}}, "structure": {"cell": {"a": 6.269, "c": 30.446}, "sites": [["Sr", "6c", 0, 0, 0.1418], ["La", "3a", 0, 0, 0], ["Mg", "3b", 0, 0, 0.5], ["Mg", "6c", 0, 0, 0.3337], ["Mg", "18h", 0.1661, 0.8339, 0.2524]], "relaxed_in": "r²SCAN", "starting_structure": "a calculated one from the Alexandria database"}, "ground_state": {"method": "r²SCAN", "program": "our DFT code", "energy_above_hull_meV_per_atom": 30, "magnetic_order": "none"}, "notes_on_the_results": {"notes": ["Within 1.5 eV of the Fermi level the density of states, per eV and atom and averaged over about 0.1 eV, is highest (4.22) at +1.45 eV. Within 1.5 eV of the Fermi level it is lowest (0.30) at −1.45 eV.", "The rest of the states lies in shells that aren't named, such as most elements' outer s, or in no orbital, as between the atoms. At the Fermi level it is so large that the named shells are a poor description. Most metals' empty p shells aren't projected on, so their neighbours' counts and shares take in part of that weight."]}, "run_times": {"this_property": ["Our DFT code, r²SCAN single point with density of states, 2 runs (12 atoms, 7×7×7 k-mesh, 12×12×12 k-mesh for the density of states): 31 to 39 s each on 16 vCPUs (AMD EPYC).", "Of these, the runs added for the analysis of the shells (methods run: r²SCAN) used 8.3 vCPU-minutes.", "Of these, the runs added for the analysis of the Fermi level (methods run: r²SCAN) used 10 vCPU-minutes.", "A calculation may also rest on runs that weren't added for it."]}}